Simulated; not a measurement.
{"formula": "Ba2PtAu", "space_group": "Amm2", "property": "electric field gradients and quadrupole couplings", "method": {"name": "r²SCAN", "program": "dft", "known_error": "These runs use's own PAW data, which differ from the ground state's."}, "notes": ["The gradients are for atoms at rest. Vzz is the tensor's principal value of largest size. A coupling is the size of eQVzz/h, for the isotope's tabulated quadrupole moment Q (Stone, IAEA, INDC(NDS)-0833, 2021). A site's number counts its element's sites in the structure's order.", "Spin–orbit coupling is left out, which can move the gradients at and beside Pt and Au. In our tests it moved some heavy elements' by next to nothing, and Bi's in Bi₂Se₃ by over half.", "We haven't compared a gradient at Pt with measurement, so the known error doesn't cover it."], "caution": "Some of these results are doubtful; see the notes after them.", "values": {"sites": {"Ba1": {"Vzz_1e21_V_per_m2": -2.0, "asymmetry": 0.56, "isotope": "137Ba", "quadrupole_coupling_size_MHz": 11.4, "highest_NQR_line_MHz": 6.01}, "Ba2": {"Vzz_1e21_V_per_m2": 3.75, "asymmetry": 0.97, "isotope": "137Ba", "quadrupole_coupling_size_MHz": 21.4, "highest_NQR_line_MHz": 12.3}, "Pt": {"Vzz_1e21_V_per_m2": 11.6, "asymmetry": 0.36}, "Au": {"Vzz_1e21_V_per_m2": 16.1, "asymmetry": 0.24, "Vzz_axis": "along b", "isotope": "197Au", "quadrupole_coupling_size_MHz": 213, "highest_NQR_line_MHz": 108}}}, "structure": {"cell": {"a": 4.755, "b": 4.439, "c": 11.942}, "sites": [["Ba", "2a", 0, 0, 0], ["Ba", "2b", 0.5, 0, 0.274], ["Pt", "2a", 0, 0, 0.7152], ["Au", "2b", 0.5, 0, 0.5622]], "relaxed_in": "r²SCAN", "starting_structure": "a calculated one from the Materials Project"}, "ground_state": {"method": "r²SCAN", "program": "dft", "energy_above_hull_meV_per_atom": 14, "magnetic_order": "none"}, "notes_on_the_results": {"notes": ["By Löwdin's projections in the DFT code, Au's d orbitals hold 9.70 electrons, and dxy + dx²−y² − (dxz + dyz)/2 − dz² is 0.00, with z along the axis of Vzz. These counts move charge from anions to cations, so they compare only between sites with like neighbours, and to about 0.03 electron. A positive imbalance makes Vzz more positive, but uneven p orbitals, which aren't counted, often outweigh it.", "The gradient at Pt is what is left of large parts that cancel.", "The gradient at Au is less sure than the known error says. Those of linear gold(I) were 11 to 38% too small, and those of square-planar gold(III) up to 1.9 mm/s off, most of all where the measured one is near zero.", "At Ba1, Ba2 and Pt, a coarser mesh of k-points may change the gradient by up to a quarter, or by 0.04 × 10²¹ V/m² where it is small.", "Where the asymmetry is near 1, Vzz's sign and axis say little."]}, "run_times": {"this_property": ["r²SCAN single point with electric field gradients (4 atoms, 8,400 k-points): 9.7 min on 4 vCPUs (Intel Xeon).", "r²SCAN single point with electric field gradients on a coarser k-mesh as a check (4 atoms, 3,234 k-points): 4.0 min on 4 vCPUs (Intel Xeon).", "r²SCAN single point (4 atoms, 1,600 k-points): 54 s on 4 vCPUs (AMD EPYC).", "Together these used 59 vCPU-minutes."]}}